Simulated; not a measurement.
{"formula": "Nb6IrSb", "space_group": "Pm-3", "property": "plasma frequency and Fermi velocity", "method": {"name": "r²SCAN", "program": "The DFT code and BoltzTraP2 26.3.1", "known_error": "In our tests on 28 metals, its plasma frequencies missed the measured ones by 13% in the median and were mostly too high, most of all in the magnets Fe and FeSn, at 1.7 and 2.6 times the measured."}, "notes": ["BoltzTraP2 interpolated the bands from 4255 irreducible k-points. The sums over the Fermi surface are at 300 K, without spin–orbit coupling. The plasma frequency is Drude's, unscreened. All electrons are taken to have one mean free path λ, which isn't calculated. Correlations that make electrons heavier are left out."], "structure": {"cell": {"a": 5.216}, "sites": [["Nb", "6f", 0.2444, 0, 0.5], ["Ir", "1a", 0, 0, 0], ["Sb", "1b", 0.5, 0.5, 0.5]], "relaxed_in": "r²SCAN", "starting_structure": "a calculated one from the Open Quantum Materials Database"}, "values": {"plasma_frequency_eV": 2.68, "rms_fermi_velocity_1e5_m_per_s": 2.23, "resistivity_times_mean_free_path_1e-16_ohm_m2": 16.5}, "ground_state": {"method": "r²SCAN", "program": "dft", "energy_above_hull_meV_per_atom": 93, "magnetic_order": "none"}, "notes_on_the_results": {"notes": ["On their own k-mesh, these sums have 0.98 states per eV and atom at the Fermi level."]}, "run_times": {"this_property": ["r²SCAN single point with band energies, 2 runs (8 atoms, 432 k-points): 13 s (bands at 38 k-points) and 31 s (bands at 90 k-points) on 4 vCPUs (Intel Xeon).", "r²SCAN single point with band energies, 11 runs (8 atoms, 432 k-points): from 7 s (bands at 226 k-points) to 25 s (bands at 1,482 k-points) on 16 vCPUs, summing to 2.8 min.", "BoltzTraP2, band interpolation and Boltzmann transport, 5 runs (8 atoms, 6 bands): from 4 s (38 irreducible k-points) to 17 s (1,482 irreducible k-points) on 4 vCPUs (Intel Xeon), summing to 36 s.", "BoltzTraP2, band interpolation and Boltzmann transport (8 atoms, 6 bands, 4,255 irreducible k-points): 2.0 min on 32 vCPUs (AMD EPYC).", "Together these used 1.9 vCPU-hours."]}}